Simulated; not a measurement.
{"material": "amorphous Si₅₂Ca₂₉P₁₁B₈ oxide", "family": "silicate glasses and oxynitrides", "design": {"base": "Si", "second": "B", "second_percent": 8, "third": "Ca", "third_percent": 29, "fourth": "P", "fourth_percent": 11, "nitrogen": 0}, "nominal_atomic_percent": {"B": 2.94, "Ca": 10.64, "O": 63.3, "P": 4.04, "Si": 19.08}, "method": "One cell of this glass, which learned potentials quenched from the melt and DFT then relaxed. One cell's values scatter about the glass's. Springs kept the hot anions from pairing. So fast a quench leaves more disorder than a real glass has, and the composition may really crystallise or unmix. VASP then calculated the cells in r²SCAN+rVV10 at one k-point, without spin. A learned potential proposes how the ions follow a strain or a field, and directions in which it slides are pinned. That can leave one cell's modulus a fifth too high. The moduli are Voigt's averages, an upper bound. Neighbours are counted within 1.32 times the cation's usual distance to its three nearest anions, and their means are over the cations. The mean bond length averages each kind of bond's median. The formation energy is from the elements' crystals and molecules, with no correction. The electrons' responses are plain r²SCAN's. The spectrum is of independent electrons on a finer mesh, with the empty bands raised by HSE06's shift. Tauc's line is fitted where α is 30,000 to 200,000 per cm, and no gap is given where it ends well below the cells' lowest transitions. The index is at 633 nm, from ε∞ in a finite field, with that spectrum's dispersion.", "check_against_measurements": {"summary": "Against measurements on dense films and bulk glasses of oxides and oxynitrides, this method's mean error, and its root-mean-square error in a change, were: density 1% low and 5% (45 cases); Young's modulus 18% low and 21% (29 cases); index 1% high and 3% (34 cases); dielectric constant κ 3% low and 37% (76 cases); Tauc gap 13% low and 23% (31 cases, and 1 with no value). Over amorphous materials of all sorts, they were 1% high and 2% for 50 bond lengths, and 1% high and 13% for 53 coordination numbers. No formation energy or thermal conductivity was compared.", "properties": {"density": {"bar": "met", "least_change_taken_as_resolved": "12%"}, "Young's modulus": {"bar": "missed, with an error in a change of 21% (23% among films), against a bar of 11% and 64% for predicting no change", "least_change_taken_as_resolved": "26%"}, "refractive index": {"bar": "missed, with an error in a change of 4.1% among films, against a bar of 3.5% and 19% for predicting no change", "least_change_taken_as_resolved": "7%"}, "dielectric constant κ": {"bar": "missed, with an error in a change of 37% (45% among films), against a bar of 15% and 90% for predicting no change", "least_change_taken_as_resolved": "45%"}, "Tauc gap": {"bar": "missed, with an error in a change of 23%, against a bar of 9% and 39% for predicting no change", "least_change_taken_as_resolved": "26%"}, "mean bond length": {"bar": "missed, with an error in a change of 2.7% among films, against a bar of 2% and 22% for predicting no change", "least_change_taken_as_resolved": "4%"}, "mean coordination number": {"bar": "missed, with an error in a change of 13% (15% among films), against a bar of 10% and 69% for predicting no change", "least_change_taken_as_resolved": "17%"}}}, "atoms_in_the_cell": {"B": 4, "Ca": 10, "O": 64, "P": 4, "Si": 19}, "density_g_per_cm3": 2.641, "youngs_modulus_gpa": 60.322, "mean_coordination": 4.405, "mean_bond_length_angstrom": 1.86, "formation_energy_ev_per_atom": -2.969, "static_dielectric_constant": 7.305, "refractive_index": 1.579, "tauc_gap_ev": 6.849, "bulk_modulus_gpa": 41.935, "shear_modulus_gpa": 23.932, "electronic_dielectric_constant": 2.46, "hse06_gap_between_levels_at_gamma_ev": 6.042, "failures": [], "structure_from_the_learned_potential": {"cubic_cell_side_angstrom": 11.031, "positions_angstrom": {"B": [[1.703, 3.271, 7.572], [6.58, 3.268, 2.344], [7.014, 9.703, 3.77], [9.243, 3.848, 9.677]], "Ca": [[2.105, 4.252, 10.257], [7.619, 1.644, 4.324], [6.275, 9.989, 1.235], [4.234, 1.359, 3.465], [0.299, 0.108, 1.614], [10.033, 8.447, 3.483], [2.23, 9.22, 5.106], [7.363, 6.496, 2.819], [5.51, 1.717, 9.978], [1.726, 7.96, 8.958]], "O": [[5.877, 2.916, 3.394], [8.985, 0.195, 10.34], [9.891, 2.744, 9.301], [0.226, 6.328, 2.611], [5.024, 0.97, 1.186], [6.44, 10.721, 10.094], [7.559, 8.735, 2.972], [4.195, 10.569, 4.89], [0.667, 0.871, 10.388], [5.359, 5.508, 8.237], [6.702, 9.48, 5.101], [3.254, 0.645, 10.298], [10.35, 0.648, 8.283], [5.092, 6.918, 2.927], [8.332, 9.477, 8.442], [1.934, 9.132, 2.643], [0.121, 6.656, 8.053], [3.851, 9.745, 1.099], [9.473, 5.021, 8.977], [8.814, 7.396, 7.158], [6.839, 2.298, 8.093], [3.175, 7.363, 1.347], [1.953, 2.385, 8.729], [10.611, 10.626, 3.672], [3.079, 3.155, 4.766], [9.249, 6.752, 1.03], [4.769, 7.962, 9.062], [3.798, 5.073, 1.743], [5.38, 6.045, 10.831], [10.006, 8.028, 9.781], [2.728, 6.315, 3.602], [1.75, 10.721, 8.303], [2.939, 3.959, 7.256], [3.029, 6.113, 9.55], [0.649, 10.987, 5.954], [7.761, 2.579, 2.029], [5.223, 9.878, 7.274], [5.494, 7.488, 6.561], [0.363, 5.168, 0.205], [0.819, 1.899, 4.059], [8.42, 3.854, 10.771], [2.479, 0.882, 1.874], [1.742, 8.949, 0.073], [9.509, 1.479, 5.25], [4.508, 1.387, 7.916], [4.596, 5.283, 5.674], [9.878, 5.104, 6.549], [6.259, 0.83, 6.089], [7.952, 8.899, 11.001], [8.826, 6.608, 4.533], [1.085, 2.711, 6.444], [6.689, 10.929, 3.248], [7.218, 5.484, 6.276], [0.949, 4.634, 4.513], [10.836, 9.155, 7.587], [0.756, 7.444, 4.852], [0.738, 4.3, 8.176], [10.007, 1.959, 0.714], [10.252, 9.133, 1.28], [4.381, 3.557, 10.786], [3.013, 8.375, 7.091], [9.578, 4.38, 2.016], [6.329, 4.413, 1.563], [5.307, 2.999, 6.186]], "P": [[3.763, 6.433, 2.486], [10.619, 5.274, 7.913], [5.727, 1.866, 7.199], [2.558, 8.833, 1.315]], "Si": [[7.876, 10.131, 9.843], [4.556, 8.439, 7.504], [1.408, 3.128, 4.925], [1.953, 0.905, 9.361], [3.578, 0.396, 0.854], [9.008, 3.138, 1.107], [3.929, 3.857, 6.004], [1.086, 6.169, 3.986], [10.142, 1.238, 9.875], [5.014, 4.697, 0.628], [9.435, 8.237, 0.276], [0.294, 10.706, 7.514], [5.522, 10.385, 5.778], [10.805, 0.76, 4.753], [5.714, 5.914, 6.695], [10.453, 5.619, 1.371], [9.533, 8.377, 8.223], [8.679, 6.203, 6.06], [4.596, 6.369, 9.416]]}}, "structure_relaxed_by_dft": {"cubic_cell_side_angstrom": 11.015, "positions_angstrom": {"B": [[1.699, 3.269, 7.563], [6.56, 3.254, 2.358], [7.022, 9.692, 3.769], [9.21, 3.843, 9.654]], "Ca": [[2.102, 4.248, 10.238], [7.625, 1.653, 4.336], [6.274, 9.976, 1.246], [4.223, 1.346, 3.48], [0.289, 0.107, 1.601], [10.029, 8.437, 3.47], [2.234, 9.18, 5.108], [7.348, 6.495, 2.807], [5.511, 1.713, 9.97], [1.708, 7.934, 8.96]], "O": [[5.86, 2.901, 3.413], [8.982, 0.174, 10.318], [9.854, 2.736, 9.272], [0.237, 6.314, 2.595], [5.029, 0.971, 1.194], [6.425, 10.705, 10.081], [7.559, 8.727, 2.959], [4.193, 10.517, 4.876], [0.672, 0.868, 10.368], [5.362, 5.509, 8.226], [6.718, 9.467, 5.105], [3.26, 0.642, 10.286], [10.345, 0.644, 8.264], [5.084, 6.916, 2.918], [8.312, 9.449, 8.423], [1.921, 9.115, 2.641], [0.113, 6.645, 8.026], [3.845, 9.733, 1.116], [9.449, 5.019, 8.956], [8.8, 7.384, 7.124], [6.835, 2.265, 8.091], [3.163, 7.357, 1.351], [1.958, 2.39, 8.724], [10.56, 10.62, 3.65], [3.084, 3.146, 4.763], [9.231, 6.736, 1.027], [4.783, 7.961, 9.064], [3.784, 5.072, 1.744], [5.381, 6.041, 10.826], [9.994, 8.009, 9.761], [2.723, 6.322, 3.602], [1.76, 10.709, 8.281], [2.927, 3.976, 7.247], [3.03, 6.11, 9.548], [0.655, 10.955, 5.927], [7.742, 2.568, 2.032], [5.227, 9.88, 7.279], [5.485, 7.497, 6.555], [0.352, 5.159, 0.181], [0.824, 1.886, 4.046], [8.384, 3.848, 10.751], [2.474, 0.88, 1.879], [1.752, 8.95, 0.066], [9.507, 1.484, 5.273], [4.494, 1.39, 7.906], [4.583, 5.294, 5.656], [9.856, 5.084, 6.532], [6.221, 0.85, 6.06], [7.934, 8.876, 10.982], [8.828, 6.584, 4.499], [1.09, 2.694, 6.434], [6.692, 10.924, 3.257], [7.203, 5.484, 6.246], [0.95, 4.622, 4.501], [10.823, 9.139, 7.569], [0.739, 7.43, 4.853], [0.72, 4.29, 8.16], [9.981, 1.951, 0.7], [10.244, 9.114, 1.272], [4.372, 3.549, 10.773], [3.008, 8.371, 7.104], [9.567, 4.364, 2.009], [6.311, 4.404, 1.58], [5.306, 3.026, 6.217]], "P": [[3.753, 6.431, 2.485], [10.593, 5.264, 7.897], [5.714, 1.866, 7.194], [2.551, 8.825, 1.315]], "Si": [[7.86, 10.11, 9.823], [4.554, 8.442, 7.511], [1.409, 3.118, 4.914], [1.962, 0.906, 9.345], [3.579, 0.4, 0.86], [8.981, 3.13, 1.101], [3.924, 3.867, 6.0], [1.08, 6.158, 3.982], [10.127, 1.236, 9.855], [5.005, 4.691, 0.635], [9.419, 8.219, 0.271], [0.304, 10.688, 7.492], [5.523, 10.364, 5.773], [10.787, 0.756, 4.741], [5.704, 5.92, 6.68], [10.438, 5.607, 1.361], [9.521, 8.355, 8.201], [8.671, 6.19, 6.03], [4.599, 6.367, 9.409]]}}, "run_times": ["melt and quench on the learned potential PET-MAD-S 1.6 (with VASP's single points, to correct its pressure), 6 runs (98 to 101 atoms): 6,614 to 8,567 s each on 4 vCPUs (AMD EPYC).", "r²SCAN+rVV10 relaxation in VASP, 6 runs (98 to 101 atoms): 311 to 1,394 s each on 16 vCPUs (AMD EPYC, Intel Xeon).", "r²SCAN response to a field in VASP, 4 runs (98 to 101 atoms): 1,269 to 1,891 s each on 16 vCPUs (AMD EPYC).", "r²SCAN response to a field in VASP (again, by damped steps, as the Born charges had missed their sum rule), 2 runs (98 to 101 atoms): 1,033 to 2,624 s each on 16 vCPUs (AMD EPYC, Intel Xeon).", "r²SCAN+rVV10 force constants in VASP, 4 runs (98 to 101 atoms): 457 to 1,129 s each on 16 vCPUs (AMD EPYC, Intel Xeon).", "r²SCAN+rVV10 elastic constants in VASP, 5 runs (98 to 101 atoms): 676 to 1,458 s each on 16 vCPUs (AMD EPYC).", "HSE06 levels in VASP, 4 runs (98 to 101 atoms): 155 to 291 s each on 16 vCPUs (AMD EPYC, Intel Xeon).", "r²SCAN optical spectrum in VASP, 4 runs (98 to 101 atoms): 636 to 749 s each on 16 vCPUs (AMD EPYC, Intel Xeon).", "r²SCAN+rVV10 elastic constants in VASP, with no result: 778 s on 16 vCPUs (AMD EPYC)."]}